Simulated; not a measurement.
{"formula": "TaFeIrPt", "space_group": "Pmmm", "property": "magnetocrystalline anisotropy and orbital moments", "method": {"name": "r²SCAN with spin–orbit coupling, in the projected form, by second variation, summed by tetrahedra", "program": "dft", "known_error": "On 20 ferromagnetic metals in our tests, given their measured structures and orders, it had the measured easy direction for 16 and the anisotropy constant within a factor of two for 10, but another order can reverse its sign. r²SCAN has no unique form for spins that can tilt. On 60 random magnets with small cells, in the DFT code but with smearing, older PAW data and coarser k-meshes, the spin–orbit part in its multicollinear form, which we trust less, differed from the projected form's by a median of 21%, and had the other sign for 6. In the projected form, second variation came within 10% of self-consistent runs for 56 of the 58 of those that had both."}, "notes": ["The anisotropy field is 2K/M, the magnetic hardness is √(K/μ₀M²), and the bound on the energy product is for a coercivity as large as that field.", "With so heavy an element, second variation can be a third off a self-consistent result.", "The anisotropy is for 0 K, and includes the dipolar energy. We haven't tested the orbital moments against measurements.", "The remaining notes are on the crystal's structure and ground state.", "r²SCAN puts the magnetic metals Cr, Fe and Co too low in energy beside many of their compounds, so one that has been made can seem unstable, most of all where that element is among its competing phases.", "r²SCAN can give a metal moments that are too large, or that the real one lacks, and can choose the wrong order."], "structure": {"cell": {"a": 3.847, "b": 3.838, "c": 3.945}, "sites": [["Ta", "1a", 0, 0, 0], ["Fe", "1d", 0.5, 0, 0.5], ["Ir", "1f", 0.5, 0.5, 0], ["Pt", "1g", 0, 0.5, 0.5]], "relaxed_in": "r²SCAN", "starting_structure": "a calculated one from the Alexandria database"}, "values": {"anisotropy_constant_MJ_per_m3": 2.94, "anisotropy_energy_meV_per_magnetic_atom": 1.1, "easy_axis": "b", "hard_axis": "c", "direction_is_clear_of_the_k_point_error": true, "anisotropy_field_T": 19, "magnetic_hardness_parameter": 4.85, "bound_on_the_energy_product_kJ_per_m3": 31, "spin_magnetisation_T": 0.4, "orbital_moments_μB": {"spins along b": {"Ta": -0.035, "Fe": 0.089, "Ir": 0.008, "Pt": 0.002}, "spins along a": {"Ta": -0.04, "Fe": 0.075, "Ir": 0.004, "Pt": 0.002}}}, "ground_state": {"method": "r²SCAN", "program": "dft", "energy_above_hull_meV_per_atom": 42, "magnetic_order": "ferromagnetic"}, "notes_on_the_results": {"notes": ["Spin–orbit coupling is added to the collinear state by second variation. In r²SCAN the spin moments within atomic spheres are Ta −0.40, Fe 2.62, Ir 0.08, Pt 0.03 μB. The magnetic atoms are taken to be those of Fe.", "The easiest direction is b. Spins along a cost 1.07 meV per magnetic atom more, and along c, the hardest, 1.68. The barrier between the first two is K = 2.94 MJ/m³, to within about 0.09 from the k-points and how they are summed.", "In meV per magnetic atom, the energy along a less that along b is made of +1.00 from spin–orbit coupling in second variation with smearing, +0.05 from removing the smearing and +0.02 from the dipolar fields between the atoms (without a sample's shape). Half the change in each element's spin–orbit energy is Ta −0.51, Fe −0.22, Ir +1.29, Pt +0.24. That splits what two elements cause together equally between them, and would add up to the first part if second order were exact.", "Orbital moments are means over a site's atoms, projected on orthogonalised (Löwdin) atomic orbitals, in second variation, and positive where parallel to the atom's spin.", "The dipolar part is summed over the spin density of the run without spin–orbit coupling. It leaves out each atom's field on itself, taking an atom to be all the points that lie nearest to it.", "In its projected form, r²SCAN sees the spin density only along the direction that is being tested, so a tilt of the spins away from that direction has no exchange field.", "The finest k-mesh has 18,522 points. The directions' energies are summed on it by tetrahedra, which have no smearing but converge more slowly with the k-mesh. The density, the spin and orbital moments and the elements' shares have a Gaussian smearing of 0.1 eV. The PAW data and the cutoff, of 627 eV, are the defaults of the DFT code."]}, "run_times": {"this_property": ["r²SCAN single point (4 atoms, 686 k-points, spin-polarised): 18 s on 4 vCPUs (Intel Xeon).", "NumPy and SciPy, dipolar sum over the spin density: 1 s on 4 vCPUs (Intel Xeon).", "r²SCAN single point with force-theorem magnetic anisotropy, continued from the converged state, 2 runs (4 atoms, 686 k-points, spin-polarised): 2.6 min (5,488-point k-mesh for the non-self-consistent bands) and 5.8 min (18,522-point k-mesh for the non-self-consistent bands) on 4 vCPUs (Intel Xeon).", "Together these used 35 vCPU-minutes."]}}